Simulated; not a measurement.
{"formula": "Pt2AgZn", "space_group": "R-3m", "property": "orbital make-up of the electronic states", "method": {"name": "r²SCAN, with Löwdin's projections of the states", "program": "our DFT code", "known_error": "In our tests on 61 crystals, our DFT code and VASP agreed within 0.05 eV on a centre and 1 point on a share nine times in ten, but another choice of orbitals often changes a share by 10 to 60% of itself, and typically moves a centre by 0.1 eV, or by 0.3 for an early metal's d and 0.7 for a metal's p."}, "notes": ["Our DFT code projects the states on free atoms' orbitals, made orthogonal by Löwdin's method, and our own script averages over energy, so counts and shares are approximate.", "A shell's centre is the mean energy of the middle 80% of its filled states, over all its element's atoms, and its marks are the means around their 10% and 90% points. Its count includes its share of the bonds, so a formally empty shell has one too.", "In our tests against measurement (in arXiv:1505.05245 and arXiv:2007.11150), r²SCAN put the d states of Zn and Cd 1.6 to 3.2 eV too high.", "Energies are from the Fermi level, and states are counted down to −12 eV, or −17 for Zn 3d. A shell may have gaps between its marks, so its centre is a mean and needn't be a level. Weight in a distant band can pull a mark far out, and the centre too.", "Densities of states are of both spins, and are converged to about 5%, except beside narrow peaks and in dips. Those at the Fermi level are averaged over about 0.1 eV, so beside a steep edge they take in its tail.", "The rest of the states lies in shells that aren't named, such as most elements' outer s, or in no orbital, as between the atoms. Most metals' empty p shells aren't projected on, so their neighbours' counts and shares take in part of that weight.", "These states are calculated without spin–orbit coupling, which would split Pt 5d."], "structure": {"cell": {"a": 2.824, "c": 26.533}, "sites": [["Pt", "6c", 0, 0, 0.2431], ["Ag", "3a", 0, 0, 0], ["Zn", "3b", 0, 0, 0.5]], "relaxed_in": "r²SCAN", "starting_structure": "a calculated one from the Alexandria database"}, "values": {"filled_shells": {"Pt 5d": {"electrons_per_atom": 9.2, "centre_eV": -3.29, "lower_mark_eV": -5.9, "upper_mark_eV": -1.3}, "Ag 4d": {"electrons_per_atom": 9.9, "centre_eV": -4.77, "lower_mark_eV": -6.2, "upper_mark_eV": -2.8}, "Zn 3d": {"electrons_per_atom": 10.0, "centre_eV": -7.66, "lower_mark_eV": -8.1, "upper_mark_eV": -6.5}}, "states_at_the_fermi_level_per_eV_per_atom": 0.43, "mean_states_per_eV_per_atom_in_ranges_from_the_fermi_level": {"−1.5 to 0 eV": 0.49, "−0.3 to 0 eV": 0.4, "0 to 0.3 eV": 0.42, "0 to 1.5 eV": 0.35}, "shares_at_the_fermi_level_percent": {"Pt 5d": 65, "Ag 4d": 2, "the rest": 32}, "states_at_the_fermi_level_per_eV_per_atom_of_its_element": {"Pt 5d": 0.56, "Ag 4d": 0.042, "Zn 3d": 0.008}}, "ground_state": {"method": "r²SCAN", "program": "our DFT code", "energy_above_hull_meV_per_atom": 57, "magnetic_order": "none"}, "notes_on_the_results": {"notes": ["Within 1.5 eV of the Fermi level the density of states, per eV and atom and averaged over about 0.1 eV, is highest (1.26) at the lower end of that range. Within 1.5 eV of the Fermi level it is lowest (0.29) at the upper end of that range."]}, "run_times": {"this_property": ["Our DFT code, r²SCAN single point with density of states (4 atoms, 14×14×14 k-mesh, 27×27×27 k-mesh for the density of states): 25 s on 16 vCPUs (AMD EPYC)."]}}